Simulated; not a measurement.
{"formula": "BiAlO3", "space_group": "R3c", "property": "point defect", "of": {"defect": "interstitial H"}, "method": {"name": "HSE06 supercell at one k-point, with the atoms held where r²SCAN left them after a search in PBEsol, and corrected for its size", "program": "VASP 6.6.1, with our DFT code for the band gap and the permittivities, and pydefect 0.10.1 for the correction", "known_error": "Hydrogen's levels were 0.09 eV from measured ones on average in eight semiconductors, though in wide gaps it came out deep where a shallow state is also seen."}, "notes": ["Charges from +1 to −1 were calculated, in a supercell of 80 atoms whose images lie 10.7 Å apart. There, at one mean-value k-point, away from Γ, VASP relaxed ten defect structures with PBEsol, and then, with r²SCAN, the best at each charge that the defect held. A relaxation stops, often at its first step in the second functional, once it is predicted to gain under 4 meV more in the first or 8 meV in the second, and that gain is counted. One that runs out of steps may have up to 50 meV left. The size correction (after Kumagai and Oba) uses a static permittivity of 30 to 56 by axis.", "Only its likeliest places were calculated, so a lower one may have been missed. Only the nearest neighbours are listed, so longer bonds may be left out.", "In such a compound of Bi, HSE06's gap may be too wide as well as too narrow, and the levels' depths err with it.", "The remaining notes are on the crystal's structure and ground state.", "The measured crystal that matches it was made under high pressure, and may be only metastable at normal pressure.", "A real form can lie above another if it is made at high pressure or temperature. DFT can also misrank two forms, as r²SCAN puts rutile above anatase, and hcp Co above bcc.", "With spin–orbit coupling a gap in r²SCAN is usually too narrow, so it needn't be nearer the real one than the gap without."], "caution": "The crystal's structure or ground state is in some doubt; see the notes after the results.", "structure": {"cell": {"a": 5.373, "c": 13.358}, "sites": [["Bi", "6a", 0, 0, 0], ["Al", "6a", 0, 0, 0.2241], ["O", "18b", 0.1352, 0.3445, 0.295]], "relaxed_in": "r²SCAN", "starting_structure": "a measured one from the Crystallography Open Database"}, "values": {"host_band_gap_eV": 4.14, "stable_charges": [1, -1], "transition_levels": [{"charges": "+1/-1", "above_valence_band_eV": 3.81, "below_conduction_band_eV": 0.33}]}, "ground_state": {"method": "r²SCAN", "program": "our DFT code", "energy_above_hull_meV_per_atom": 53, "magnetic_order": "none"}, "notes_on_the_results": {"notes": ["VASP then ran HSE06 on four of the defect's structures and on the perfect cell, with the atoms held. Those are the states that were stable in r²SCAN or might become so, and the hybrid hasn't tested any other charge. The valence-band top is the perfect cell's highest level, moved by r²SCAN's step from its k-point to the true top, and the gap of 4.1 eV is HSE06's by our DFT code. These values leave out spin–orbit coupling, which narrows the ground state's gap by 0.43 eV.", "As the Fermi level rises through the gap, the defect's charge goes from +1 to −1. (+1/−1) lies 3.81 eV above the valence-band top and 0.33 eV below the conduction-band bottom. It takes more than one electron at once (negative U), and there the charge 0 lies 0.33 eV higher by a hydrogen-like estimate.", "Counting from the valence-band top, the study from r²SCAN's energies, in the same gap, has (+1/−1) at 3.83 eV.", "At a charge of +1, it has 1 O at 0.98 Å. At a charge of −1, it has 2 Bi at 1.81 to 2.16 Å and 3 O at 2.04 to 2.14 Å.", "The remaining notes are on the crystal's structure and ground state.", "Another structure of this formula, one built by analogy with a form of BiGaO₃, in space group Pcca, lies 7 meV per atom below the crystal.", "Without spin–orbit coupling, a wide gap in r²SCAN of an oxide of Bi is typically within about 10% of the measured edge of absorption."]}, "run_times": {"this_property": ["Our DFT code, r²SCAN single point (10 atoms, 108 k-points): 6 s on 4 vCPUs (AMD EPYC).", "Our DFT code, HSE06 single point with band energies (10 atoms, 4×4×4 k-mesh, bands at 1 k-point): 13 s on 16 vCPUs (AMD EPYC).", "Our DFT code, r²SCAN single point with band energies (10 atoms, 196 k-points, bands at 4 k-points): 8 s on 4 vCPUs (AMD EPYC).", "Our DFT code, r²SCAN DFPT Γ-point phonons, permittivity and Born charges with their ground state (10 atoms, 108 k-points, further k-points of its own for the field's response): 13 s on 16 vCPUs (AMD EPYC).", "pydefect, finite-size charge corrections, 19 runs: 2 to 4 s each on 4 vCPUs, summing to 44 s.", "Its runs, timed or not, include those on the perfect crystal, and the semilocal search for the defect's structures."]}}